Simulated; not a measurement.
{"film": "amorphous Ga–Zn oxide (Ga:Zn = 1:5)", "defect": "an oxygen vacancy", "method": "Plane-wave PAW DFT in VASP 6.6.1, with the potentials In_d, Ga_d_GW, Zn, O and H, at 450 eV, in a periodic amorphous cell of about 72 metal atoms, made self-consistent at the one k-point (¼, ¼, ¼). Each run begins with a rough one in PBEsol, which in a charged cell gives a BRMIX warning, as it starts from neutral atoms. Every run is a single point at a structure that r²SCAN relaxed in our DFT code, in a cell that a learned potential had quenched. A defect's structure is a minimum from a search about one site. It needn't be the lowest there, nor its charge the stable one. The cell has one defect for about 100 O, and a uniform background cancels any charge. Its O are matched to the perfect film's by the least movement, which also names any vacant site, and a distance from the defect is from the nearest of that site and its H. r²SCAN and LAK are meta-GGAs, and HSE06 is a screened hybrid. A hyperfine coupling, as ESR or ENDOR sees it, is between the cell's one unpaired electron and a nucleus, with the atoms at rest, scalar relativity and no spin–orbit coupling. It has an isotropic (Fermi contact) part and a dipolar one, and its principal values include both. The core's polarisation is included for O, and left out for the metals. The nuclear g-factors are 5.586 for ¹H, −0.758 for ¹⁷O, 1.231 for ¹¹⁵In, 1.344 for ⁶⁹Ga and 0.350 for ⁶⁷Zn, from PySCF's table. An atom's spin is that within its own sphere, so the atoms' spins add up to less than one, and H's small sphere holds only about 37% of a neutral H atom's. The spread is the share of the atoms over which the spin lies, by the participation ratio of their spins' sizes. The pattern's standard deviation is that in field of all the ESR lines together, resolved splittings included, from the couplings of all the cell's In, Ga and H, taken as those isotopes, over all directions, at a g of 2 and in a much greater field. It isn't one line's width, and where one nucleus gives most of it, ESR may see separate lines. In, Ga and Zn count as bonded to O within 2.65, 2.35 and 2.5 Å, and to H within 2.45, 2.2 and 2.25, and H to O within 1.3.", "film's_making": "The film is modelled by 7 cubic, periodic and stoichiometric cells of 150 atoms, with no surface and no hydrogen of their own. A learned potential cooled each from a melt, at 30 K/ps from 1,900 to 700 K, at no pressure. Most compositions were cooled more slowly, but those like this one then tend to crystallise. 1 more of this film's cells was dropped for beginning to crystallise. r²SCAN relaxed the cells to zero pressure, though a cube keeps a shear stress of about 1 GPa, and aged them: it put a vacancy (neutral, and +2) or a proton at each O, or a hydride beside each metal atom, relaxed, undid that and relaxed again, and kept any form that was over 0.04 eV lower with no O–O or metal–metal bond. A wider search can still find lower ones. A sputtered or ALD film isn't made so, and its structure may differ.", "known_errors": "Such a form is almost never the stable one, and many sites have none. Of about 2,100, 99% lay over the mean of the two neighbouring charges in HSE06, and a neutral H atom by 1.7 to 3.2 eV. In eight small radicals in r²SCAN, each element's largest principal values were on average within 3% of those of PySCF with all electrons. In another, whose spin lies in a p orbital of O, r²SCAN's isotropic part there was 50% too large, and HSE06's 4%. At a Zn with spin in its d shell, the core's term that is left out can exceed the isotropic coupling. In six defects' cells in r²SCAN, four k-points moved the largest isotropic coupling by at most 3%, though in three the gap closed, so a larger cell, which wasn't tried, might not hold the electron so. LAK's and HSE06's values are at r²SCAN's structure, and would differ at their own. No second code has repeated a film.", "lab_check": "Against the largest principal values at ten nuclei, of interstitial Zn in ZnSe, H in CaF₂, muonium in MgO and the radicals ZnH, GaO and InO, HSE06's median miss was 5%, with eight within 30%, which passes our bars of 15% and three quarters. r²SCAN's was 5%, and LAK's 6%. But the only Ga and In among them, in GaO and InO, were 46 and 68% too small in HSE06, 30 and 44% in r²SCAN, and 10 and 12% in LAK. We found no measured coupling of a vacancy, or in a film.", "series": "Hyperfine couplings: oxygen vacancies in amorphous Ga–Zn oxide (Ga:Zn = 1:5)", "cell": {"name": "cell 4, site 143", "atoms_with_no_defect": "Ga12 Zn60 O78", "side_Å": 12.46, "film's_density_g/cm³": 5.27}, "charge": "+1", "metals_about_the_vacant_site_in_the_perfect_film": "Zn4", "atoms_within_4_Å_of_the_defect_or_described_below,_by_their_numbers_in_this_cell,_xyz_in_Å": "the vacant site: 0.00 0.00 0.00; Zn 33: -1.61 -0.63 0.23; Zn 62: 1.49 -0.29 1.17; Zn 53: 0.00 -1.00 -1.82; Zn 45: 0.31 2.40 0.72; O 148: -0.53 2.51 -0.98; O 105: 1.11 1.29 2.21; O 129: -2.91 0.71 0.33; O 134: 3.04 0.12 0.10; O 137: 1.81 -1.61 -2.02; O 112: 0.24 0.35 -3.22; O 144: -2.26 -2.40 0.33; Zn 44: 0.54 2.18 -2.50; O 99: 1.88 -1.69 2.41; O 133: -1.61 -1.60 -2.80; O 138: 2.17 3.06 0.37; O 142: -1.07 3.05 2.07; Zn 66: 3.47 -1.40 -1.07; Zn 27: 3.27 1.98 -0.82; Zn 36: 2.20 -0.01 -3.27; Zn 40: -3.26 1.77 -1.39; Zn 23: -1.27 -2.87 -4.22", "electrons": "one more than O²⁻, OH⁻, H⁻ and H₂ need", "spin's_spread": {"r²SCAN": 0.074, "LAK": 0.072, "HSE06": 0.061}, "atom_with_the_most_spin_in_its_sphere": {"r²SCAN": "Zn 33", "LAK": "Zn 33", "HSE06": "Zn 33"}, "nuclei,_which_are_any_H_and_the_atoms_with_the_most_spin_or_contact_density": [{"nucleus": "⁶⁷Zn of atom 33", "neighbours": "O at 1.87 and 1.89 Å; nearest metal Zn at 2.64 Å", "from_the_defect_Å": 1.74, "in_the_perfect_film": "O at 1.87, 1.88 and 1.89 Å; nearest metal Zn at 2.88 Å", "moved_from_there_Å": 0.22, "spin_in_s,_p_and_d": {"r²SCAN": "0.046 0.059 0.017", "LAK": "0.050 0.063 0.014", "HSE06": "0.054 0.063 0.015"}, "isotropic_coupling_MHz": {"r²SCAN": 207, "LAK": 210, "HSE06": 234}, "principal_values_MHz": {"r²SCAN": [195, 202, 225], "LAK": [197, 203, 228], "HSE06": [222, 227, 254]}}, {"nucleus": "⁶⁷Zn of atom 53", "neighbours": "O at 1.92, 1.96 and 1.98 Å; nearest metal Zn at 2.64 Å", "from_the_defect_Å": 2.08, "in_the_perfect_film": "O at 1.95, 1.96, 1.99 and 2.02 Å; nearest metal Zn at 2.75 Å", "moved_from_there_Å": 0.25, "spin_in_s,_p_and_d": {"r²SCAN": "0.027 0.043 0.011", "LAK": "0.028 0.045 0.010", "HSE06": "0.033 0.047 0.009"}, "isotropic_coupling_MHz": {"r²SCAN": 119, "LAK": 118, "HSE06": 138}, "principal_values_MHz": {"r²SCAN": [109, 113, 136], "LAK": [107, 111, 136], "HSE06": [127, 130, 156]}}, {"nucleus": "¹⁷O of atom 144", "neighbours_(and_how_many_O_each_metal_has)": "Zn at 1.89 Å (2 O), Zn at 1.97 Å (4 O), Zn at 2.00 Å (4 O), Zn at 2.12 Å (4 O)", "from_the_defect_Å": 3.31, "in_the_perfect_film": "Zn at 1.88 Å (3 O), Zn at 1.96 Å (4 O), Zn at 2.00 Å (4 O), Zn at 2.08 Å (4 O)", "moved_from_there_Å": 0.04, "spin_in_s,_p_and_d": {"r²SCAN": "0.004 0.075 0.000", "LAK": "0.004 0.076 0.000", "HSE06": "0.005 0.069 0.000"}, "isotropic_coupling_MHz": {"r²SCAN": -34.3, "LAK": -38.8, "HSE06": -35.9}, "principal_values_MHz": {"r²SCAN": [-19.5, -19.8, -63.6], "LAK": [-24.8, -24.9, -66.6], "HSE06": [-21.8, -22.3, -63.6]}}, {"nucleus": "¹⁷O of atom 129", "neighbours_(and_how_many_O_each_metal_has)": "Zn at 1.87 Å (2 O), Zn at 2.01 Å (4 O), Zn at 2.05 Å (4 O), Zn at 2.12 Å (4 O)", "from_the_defect_Å": 3.01, "in_the_perfect_film": "Zn at 1.87 Å (3 O), Zn at 1.99 Å (4 O), Zn at 2.03 Å (4 O), Zn at 2.07 Å (4 O)", "moved_from_there_Å": 0.15, "spin_in_s,_p_and_d": {"r²SCAN": "0.002 0.047 0.000", "LAK": "0.002 0.050 0.000", "HSE06": "0.003 0.045 0.000"}, "isotropic_coupling_MHz": {"r²SCAN": -19.2, "LAK": -21.5, "HSE06": -19.9}, "principal_values_MHz": {"r²SCAN": [-9.5, -9.7, -38.3], "LAK": [-11.8, -12.2, -40.3], "HSE06": [-10.6, -10.9, -38.4]}}, {"nucleus": "⁶⁷Zn of atom 62", "neighbours": "O at 1.91, 1.93 and 1.93 Å; nearest metal Zn at 2.95 Å", "from_the_defect_Å": 1.92, "in_the_perfect_film": "O at 1.92, 1.92, 1.96 and 2.03 Å; nearest metal Zn at 2.73 Å", "moved_from_there_Å": 0.09, "spin_in_s,_p_and_d": {"r²SCAN": "0.007 0.017 0.009", "LAK": "0.004 0.016 0.012", "HSE06": "0.008 0.018 0.007"}, "isotropic_coupling_MHz": {"r²SCAN": 28.6, "LAK": 15.4, "HSE06": 32.4}, "principal_values_MHz": {"r²SCAN": [24.1, 24.4, 37.2], "LAK": [10.6, 10.9, 24.8], "HSE06": [28.0, 28.1, 41.1]}}, {"nucleus": "⁶⁷Zn of atom 23", "neighbours": "O at 1.93, 1.98, 2.02 and 2.07 Å; nearest metal Zn at 2.77 Å", "from_the_defect_Å": 5.26, "in_the_perfect_film": "O at 1.94, 1.98, 2.04 and 2.06 Å; nearest metal Zn at 2.79 Å", "moved_from_there_Å": 0.09, "spin_in_s,_p_and_d": {"r²SCAN": "0.001 0.002 0.002", "LAK": "0.001 0.002 0.001", "HSE06": "0.001 0.002 0.001"}, "isotropic_coupling_MHz": {"r²SCAN": 5.1, "LAK": 5.0, "HSE06": 5.3}, "principal_values_MHz": {"r²SCAN": [4.5, 4.7, 6.2], "LAK": [4.5, 4.6, 6.0], "HSE06": [4.8, 4.9, 6.1]}}], "ESR_pattern's_standard_deviation_mT": {"whole": {"r²SCAN": 0.2, "LAK": 0.2, "HSE06": 0.2}, "without_the_nucleus_that_adds_most": {"r²SCAN": 0.1, "LAK": 0.1, "HSE06": 0.1}}, "run_times": ["r²SCAN single point with spin, and hyperfine couplings, in VASP (149 atoms): 897 s on 16 vCPUs (AMD EPYC).", "LAK single point with spin, and hyperfine couplings, in VASP (149 atoms): 1,284 s on 16 vCPUs (Intel Xeon).", "HSE06 single point with spin, and hyperfine couplings, in VASP (149 atoms): 3,910 s on 32 vCPUs (AMD EPYC)."]}